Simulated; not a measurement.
{"series": "Ions by the loss of F from MoHₙF2, in the gas", "what_changes": "the number of H ligands, n", "about": "These values are gathered from the members' own records, and the series may have further members that aren't given here. A pair of members is compared in the methods that have both. The methods disagree on it if two put it in opposite orders, each by more than any stated margin, and it's otherwise too close to tell if one is within that margin. Signs are counted likewise. A percentage is null where the mean size is within the margin. Agreement between methods doesn't show that they're right.", "quantities": [{"quantity": "the threshold at 0 K of dissociative attachment, with the electron on what is lost, in eV", "methods_and_checks": ["A threshold is the least energy that an electron has to bring for the parts at rest, with no barrier or resonance calculated, and a negative one means that the step gives out energy. Single points in PySCF, in a triple-zeta basis with diffuse functions (quadruple zeta for CCSD(T)), on ωB97X-D3(BJ) structures, with a shared spin–orbit shift and, unless the value is vertical, zero-point energy. A member may never have been made. Each ion has the lowest form that any start reached. Other isomers weren't searched for, and may lie lower. Thresholds of attachment aren't checked against measurements."], "members": [{"member": "e⁻ + MoF2 → MoF + F⁻", "ωB97M-V": 1.92, "PBE0-D3(BJ)": 1.9, "r²SCAN-D4": 1.96, "B2GP-PLYP-D3(BJ)": 1.92, "CCSD(T)": 1.91}, {"member": "e⁻ + MoHF2 → MoHF + F⁻", "ωB97M-V": 2.04, "PBE0-D3(BJ)": 2.01, "r²SCAN-D4": 2.08, "B2GP-PLYP-D3(BJ)": 2.01, "CCSD(T)": 2.02}, {"member": "e⁻ + MoH2F2 → MoH2F + F⁻", "note": "The singlet of MoH2F2 lies too close to its triplet to be sure of its spin.", "ωB97M-V": 2.03, "PBE0-D3(BJ)": 2.03, "r²SCAN-D4": 2.16, "B2GP-PLYP-D3(BJ)": 2.02, "CCSD(T)": 2.03}], "agreement": {"margin": 0.05, "all methods": {"on_each_member's_sign": {"agree": 3, "disagree": 0}, "on_each_pair's_order": {"agree": 2, "disagree": 0, "too_close_to_tell": 1}}, "PBE0-D3(BJ) against ωB97M-V": {"on_each_member's_sign": {"agree": 3, "disagree": 0}, "on_each_pair's_order": {"agree": 2, "disagree": 0, "too_close_to_tell": 1}, "mean_difference": -0.0167, "mean_absolute_difference_as_percent_of_the_mean_size": 0.8, "mean_absolute_difference_in_changes_between_members_as_percent_of_their_mean_size": 25.0}, "r²SCAN-D4 against ωB97M-V": {"on_each_member's_sign": {"agree": 3, "disagree": 0}, "on_each_pair's_order": {"agree": 2, "disagree": 0, "too_close_to_tell": 1}, "mean_difference": 0.07, "mean_absolute_difference_as_percent_of_the_mean_size": 3.5, "mean_absolute_difference_in_changes_between_members_as_percent_of_their_mean_size": 75.0}, "B2GP-PLYP-D3(BJ) against ωB97M-V": {"on_each_member's_sign": {"agree": 3, "disagree": 0}, "on_each_pair's_order": {"agree": 2, "disagree": 0, "too_close_to_tell": 1}, "mean_difference": -0.0133, "mean_absolute_difference_as_percent_of_the_mean_size": 0.7, "mean_absolute_difference_in_changes_between_members_as_percent_of_their_mean_size": 25.0}, "CCSD(T) against ωB97M-V": {"on_each_member's_sign": {"agree": 3, "disagree": 0}, "on_each_pair's_order": {"agree": 2, "disagree": 0, "too_close_to_tell": 1}, "mean_difference": -0.01, "mean_absolute_difference_as_percent_of_the_mean_size": 0.5, "mean_absolute_difference_in_changes_between_members_as_percent_of_their_mean_size": 16.7}}}, {"quantity": "the threshold at 0 K of dissociative ionisation, in eV", "methods_and_checks": ["A threshold is the least energy that an electron has to bring for the parts at rest, with no barrier or resonance calculated, and a negative one means that the step gives out energy. Single points in PySCF, in a triple-zeta basis with diffuse functions (quadruple zeta for CCSD(T)), on ωB97X-D3(BJ) structures, with a shared spin–orbit shift and, unless the value is vertical, zero-point energy. A member may never have been made. Each ion has the lowest form that any start reached. Other isomers weren't searched for, and may lie lower. The check that follows covers only the members that are marked as within it. On 16 measured thresholds of dissociative ionisation (of halomethanes, three hydrides and three carbonyls), ωB97M-V is off by a mean of 0.25 eV (2.1%), which passes the limit of 3% that was set beforehand, as do its trends."], "members": [{"member": "e⁻ + MoF2 → MoF⁺ + F + 2 e⁻", "ωB97M-V": 13.12, "PBE0-D3(BJ)": 13.16, "r²SCAN-D4": 13.51, "B2GP-PLYP-D3(BJ)": 13.18, "CCSD(T)": 13.27}, {"member": "e⁻ + MoHF2 → MoHF⁺ + F + 2 e⁻", "ωB97M-V": 13.82, "PBE0-D3(BJ)": 13.81, "r²SCAN-D4": 14.07, "B2GP-PLYP-D3(BJ)": 13.88, "CCSD(T)": 13.96}, {"member": "e⁻ + MoH2F2 → MoH2F⁺ (rearranged) + F + 2 e⁻", "note": "MoH2F⁺ has 1 new H–H contact at a bonding distance (0.77 Å). So this value isn't comparable with an intact ion's. The singlet of MoH2F2 lies too close to its triplet to be sure of its spin.", "ωB97M-V": 13.5, "PBE0-D3(BJ)": 13.44, "r²SCAN-D4": 13.88, "B2GP-PLYP-D3(BJ)": 13.46, "CCSD(T)": 13.52}], "agreement": {"margin": 0.05, "all methods": {"on_each_member's_sign": {"agree": 3, "disagree": 0}, "on_each_pair's_order": {"agree": 3, "disagree": 0}}, "PBE0-D3(BJ) against ωB97M-V": {"on_each_member's_sign": {"agree": 3, "disagree": 0}, "on_each_pair's_order": {"agree": 3, "disagree": 0}, "mean_difference": -0.01, "mean_absolute_difference_as_percent_of_the_mean_size": 0.3, "mean_absolute_difference_in_changes_between_members_as_percent_of_their_mean_size": 14.3}, "r²SCAN-D4 against ωB97M-V": {"on_each_member's_sign": {"agree": 3, "disagree": 0}, "on_each_pair's_order": {"agree": 3, "disagree": 0}, "mean_difference": 0.34, "mean_absolute_difference_as_percent_of_the_mean_size": 2.5, "mean_absolute_difference_in_changes_between_members_as_percent_of_their_mean_size": 20.0}, "B2GP-PLYP-D3(BJ) against ωB97M-V": {"on_each_member's_sign": {"agree": 3, "disagree": 0}, "on_each_pair's_order": {"agree": 3, "disagree": 0}, "mean_difference": 0.0267, "mean_absolute_difference_as_percent_of_the_mean_size": 0.4, "mean_absolute_difference_in_changes_between_members_as_percent_of_their_mean_size": 14.3}, "CCSD(T) against ωB97M-V": {"on_each_member's_sign": {"agree": 3, "disagree": 0}, "on_each_pair's_order": {"agree": 3, "disagree": 0}, "mean_difference": 0.103, "mean_absolute_difference_as_percent_of_the_mean_size": 0.8, "mean_absolute_difference_in_changes_between_members_as_percent_of_their_mean_size": 18.6}}}, {"quantity": "the threshold at 0 K of dissociative attachment, with the electron on what remains, in eV", "methods_and_checks": ["A threshold is the least energy that an electron has to bring for the parts at rest, with no barrier or resonance calculated, and a negative one means that the step gives out energy. Single points in PySCF, in a triple-zeta basis with diffuse functions (quadruple zeta for CCSD(T)), on ωB97X-D3(BJ) structures, with a shared spin–orbit shift and, unless the value is vertical, zero-point energy. A member may never have been made. Each ion has the lowest form that any start reached. Other isomers weren't searched for, and may lie lower. Thresholds of attachment aren't checked against measurements."], "members": [{"member": "e⁻ + MoF2 → MoF⁻ + F", "note": "The methods disagree on the spin of MoF⁻: the septet is lower in r²SCAN-D4, by up to 0.07 eV. The relaxed MoF⁻ is taken as the quintet in every method.", "ωB97M-V": 4.38, "PBE0-D3(BJ)": 4.47, "r²SCAN-D4": 4.63, "B2GP-PLYP-D3(BJ)": 4.48, "CCSD(T)": 4.31}, {"member": "e⁻ + MoHF2 → MoHF⁻ + F", "ωB97M-V": 4.16, "PBE0-D3(BJ)": 3.97, "r²SCAN-D4": 4.14, "B2GP-PLYP-D3(BJ)": 4.14, "CCSD(T)": 4.03}, {"member": "e⁻ + MoH2F2 → MoH2F⁻ + F", "note": "The singlet of MoH2F2 lies too close to its triplet to be sure of its spin.", "ωB97M-V": 3.95, "PBE0-D3(BJ)": 3.84, "r²SCAN-D4": 4.08, "B2GP-PLYP-D3(BJ)": 3.99, "CCSD(T)": 3.86}], "agreement": {"margin": 0.05, "all methods": {"on_each_member's_sign": {"agree": 3, "disagree": 0}, "on_each_pair's_order": {"agree": 3, "disagree": 0}}, "PBE0-D3(BJ) against ωB97M-V": {"on_each_member's_sign": {"agree": 3, "disagree": 0}, "on_each_pair's_order": {"agree": 3, "disagree": 0}, "mean_difference": -0.07, "mean_absolute_difference_as_percent_of_the_mean_size": 3.1, "mean_absolute_difference_in_changes_between_members_as_percent_of_their_mean_size": 65.1}, "r²SCAN-D4 against ωB97M-V": {"on_each_member's_sign": {"agree": 3, "disagree": 0}, "on_each_pair's_order": {"agree": 3, "disagree": 0}, "mean_difference": 0.12, "mean_absolute_difference_as_percent_of_the_mean_size": 3.2, "mean_absolute_difference_in_changes_between_members_as_percent_of_their_mean_size": 62.8}, "B2GP-PLYP-D3(BJ) against ωB97M-V": {"on_each_member's_sign": {"agree": 3, "disagree": 0}, "on_each_pair's_order": {"agree": 3, "disagree": 0}, "mean_difference": 0.04, "mean_absolute_difference_as_percent_of_the_mean_size": 1.3, "mean_absolute_difference_in_changes_between_members_as_percent_of_their_mean_size": 27.9}, "CCSD(T) against ωB97M-V": {"on_each_member's_sign": {"agree": 3, "disagree": 0}, "on_each_pair's_order": {"agree": 3, "disagree": 0}, "mean_difference": -0.0967, "mean_absolute_difference_as_percent_of_the_mean_size": 2.3, "mean_absolute_difference_in_changes_between_members_as_percent_of_their_mean_size": 14.0}}}]}